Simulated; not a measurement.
{"formula": "HgBeSe2", "space_group": "Pna2_1", "property": "point defect", "of": {"defect": "interstitial Se"}, "method": {"name": "HSE06 supercell at one k-point, with the atoms held where r²SCAN left them after a search in PBEsol, and corrected for its size", "program": "VASP 6.6.1, with our DFT code for the band gap and the permittivities, and pydefect 0.10.1 for the correction"}, "notes": ["Charges from +2 to −2 were calculated, in a supercell of 48 atoms whose images lie 9.5 Å apart. There, at one mean-value k-point, away from Γ, VASP relaxed 16 defect structures with PBEsol, and then, with r²SCAN, the best at each charge that the defect held. A relaxation stops, often at its first step in the second functional, once it is predicted to gain under 4 meV more in the first or 8 meV in the second, and that gain is counted. One that runs out of steps may have up to 50 meV left. The size correction (after Kumagai and Oba) uses a static permittivity of 13.3 to 14.6 by axis.", "Only its likeliest places were calculated, so a lower one may have been missed. Only the nearest neighbours are listed, so longer bonds may be left out.", "The remaining notes are on the crystal's structure and ground state.", "The gap in r²SCAN is typically 20 to 30% too narrow, by our tests.", "With spin–orbit coupling a gap in r²SCAN is usually too narrow, so it needn't be nearer the real one than the gap without."], "values": {"host_band_gap_eV": 1.92, "stable_charges": [2, 0], "further_charges_may_be_stable": true, "transition_levels": [{"charges": "+2/0", "above_valence_band_eV": 0.52, "below_conduction_band_eV": 1.39}]}, "structure": {"cell": {"a": 6.797, "b": 8.027, "c": 6.567}, "sites": [["Hg", "4a", 0.0879, 0.1249, 0], ["Be", "4a", 0.0712, 0.6256, 0.0068], ["Se", "4a", 0.0536, 0.5962, 0.6653], ["Se", "4a", 0.1103, 0.1527, 0.5978]], "relaxed_in": "r²SCAN", "starting_structure": "a calculated one from the Alexandria database"}, "ground_state": {"method": "r²SCAN", "program": "our DFT code", "energy_above_hull_meV_per_atom": 30, "magnetic_order": "none"}, "notes_on_the_results": {"notes": ["VASP then ran HSE06 on three of the defect's structures and on the perfect cell, with the atoms held. Those are the states that were stable in r²SCAN or might become so, and the hybrid hasn't tested any other charge. The valence-band top is the perfect cell's highest level, moved by r²SCAN's step from its k-point to the true top, and the gap of 1.9 eV is HSE06's by our DFT code. These values leave out spin–orbit coupling, which narrows the ground state's gap by 0.10 eV.", "As the Fermi level rises through the gap, the defect's charge goes from +2 to 0. (+2/0) lies 0.52 eV above the valence-band top and 1.39 eV below the conduction-band bottom. It takes more than one electron at once, but there the charge +1 lies 0.00 eV higher, so near that a negative U isn't shown. No negative state was found to be stable in the gap.", "Counting from the valence-band top, the study from r²SCAN's energies, in the same gap, has (+2/+1) at 0.38 eV; (+1/0) at 0.55 eV.", "At a charge of 0, it has 2 Se at 2.42 to 2.73 Å, 2 Hg at 2.56 to 2.74 Å and 1 Be at 2.92 Å, and one Se atom has moved 0.8 Å away from it. At a charge of +2, it has 3 Se at 2.35 to 2.63 Å and 1 Hg at 2.70 Å, and one Hg atom has moved 0.9 Å away from it."], "on_the_method": {"known_error": "This sort of defect wasn't checked systematically, but donors' levels deeper than 0.1 eV were 0.3 eV from measured ones on average, and anion vacancies' 0.5 eV."}}, "run_times": {"this_property": ["Our DFT code, r²SCAN single point (16 atoms, 36 k-points): 16 s on 4 vCPUs (AMD EPYC).", "Our DFT code, HSE06 single point (16 atoms, 54 k-points): 5.3 min on 16 vCPUs (Intel Xeon).", "Our DFT code, r²SCAN single point with band energies (16 atoms, 54 k-points, bands at 4 k-points): 27 s on 4 vCPUs (AMD EPYC).", "Our DFT code, r²SCAN DFPT Γ-point phonons, permittivity and Born charges with their ground state (16 atoms, 72 k-points, further k-points of its own for the field's response): 3.0 min on 16 vCPUs (AMD EPYC).", "pydefect, finite-size charge corrections, 17 runs: 2 to 3 s each on 4 vCPUs (AMD EPYC), summing to 48 s.", "Its runs, timed or not, include those on the perfect crystal, and the semilocal search for the defect's structures."]}}